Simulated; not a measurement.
{"formula": "BaIr4Ga6", "space_group": "P-6m2", "property": "relaxed structure and formation energy", "method": {"name": "r²SCAN", "program": "our DFT code", "known_error": "On alloys and other crystals with few anions or none in our tests, it missed measured formation enthalpies by 0.05 eV per atom and volumes by 1.5% on average. Its competing phases and elements may have used any of our builds. Put on one zero, their energies agreed within 0.13 meV per atom in nine of ten, but about one magnetic run in fifty ended in another state."}, "notes": ["A learned potential took the relaxation's first steps, and DFT finished it. No distortion of lower symmetry was looked for, except any that an order of spins or orbitals brings, so the crystal may be unstable against one.", "The values with spin–orbit coupling rest on a further run, with no atom moved. All the others leave it out. In our tests on six compounds, our DFT code and VASP differed by 0.01 eV per atom on average in the coupling's effect on the formation energy.", "The hull is built from a list of measured and predicted phases of these elements, in the same method. Most of those were relaxed by a learned potential and then loosely by DFT, which in a few left the potential's cell as it was.", "In our tests the cohesive energies of 22 transition metals missed by 0.4 eV per atom on average, and a compound carries its elements' errors in proportion.", "The states at the Fermi level are averaged over about 0.1 eV.", "A label such as Ir1 counts that element's sites, in the structure's order.", "The formation energy is relative to bcc Ba, fcc Ir and α-Ga.", "Our list of phases has no other structure of this formula, so none was compared."], "structure": {"cell": {"a": 7.415, "c": 3.987}, "sites": [["Ba", "1a", 0, 0, 0], ["Ir", "1c", "1/3", "2/3", 0], ["Ir", "3k", 0.7922, 0.2078, 0.5], ["Ga", "3j", 0.5319, 0.4681, 0], ["Ga", "3k", 0.1979, 0.8021, 0.5]], "relaxed_in": "r²SCAN", "before_relaxation": {"source": "a calculated one from the Alexandria database", "space_group": "P-6m2", "cell": {"a": 7.541, "c": 3.973}, "sites": [["Ba", "1a", 0, 0, 0], ["Ir", "1c", "1/3", "2/3", 0], ["Ir", "3k", 0.7916, 0.2084, 0.5], ["Ga", "3j", 0.5309, 0.4691, 0], ["Ga", "3k", 0.1972, 0.8028, 0.5]]}}, "values": {"formation_energy_eV_per_atom": -0.468, "energy_above_hull_meV_per_atom": 110, "cohesive_energy_eV_per_atom": 4.79, "band_gap_eV": 0.0, "states_at_fermi_level_per_eV_per_atom": 0.41, "unenhanced_sommerfeld_coefficient_mJ_per_K2_per_mol_of_atoms": 0.97, "density_g_per_cm3": 11.59, "volume_Å3_per_atom": 17.26, "magnetic_order": "none", "formation_energy_with_spin_orbit_eV_per_atom": -0.458, "band_gap_with_spin_orbit_eV": 0.0, "states_at_fermi_level_with_spin_orbit_per_eV_per_atom": 0.38, "dimensions_of_bonding": 3, "is_polar": false, "nearest_neighbours_Å": {"Ir–Ga": 2.55, "Ba–Ga": 3.23}, "neighbours": {"Ba": "6 Ga at 3.23 Å and 6 Ir at 3.33 Å", "Ir1": "9 Ga (3 at 2.55 and 6 at 2.65 Å) [tricapped trigonal prism]", "Ir2": "6 Ga (4 at 2.60 and 2 at 2.61 Å), 2 Ir at 2.79 Å and 2 Ba at 3.33 Å", "Ga1": "5 Ir (1 at 2.55 and 4 at 2.60 Å) and 6 Ga (2 at 3.00 and 4 at 3.01 Å)", "Ga2": "4 Ir (2 at 2.61 and 2 at 2.65 Å), 6 Ga at 3.01 Å and 2 Ba at 3.23 Å"}, "shortest_distances_of_other_pairs_Å": {"Ba–Ba": 3.99}, "lowest_mixture_of_other_formulas": [{"formula": "Ir3Ga5", "space_group": "P-4n2", "share_of_atoms": 0.485, "formation_energy_eV_per_atom": -0.517, "structure_is_from": "the Materials Project"}, {"formula": "BaIr2Ga3", "space_group": "Cmcm", "share_of_atoms": 0.364, "formation_energy_eV_per_atom": -0.632, "structure_is_from": "OQMD"}, {"formula": "BaIr2Ga2", "space_group": "Fddd", "share_of_atoms": 0.151, "formation_energy_eV_per_atom": -0.648, "structure_is_from": "OQMD"}], "energy_above_that_mixture_meV_per_atom": 110}, "notes_on_the_results": {"notes": ["No lower state came from starting with parallel or opposed spins."]}, "run_times": {"relaxation_and_ground_state": ["The learned potential PET-MAD, first guess at the structure, which DFT may not use (11 atoms): 12 s on 4 vCPUs (Intel Xeon).", "Our DFT code, r²SCAN single point, 9 runs (11 atoms): from 17 s (54 k-points, spin-polarised) to 50 s (225 k-points, spin-polarised, light settings) on 4 vCPUs (Intel Xeon), summing to 4.5 min.", "Our DFT code, r²SCAN single point, 4 runs (22 atoms, spin-polarised, light settings): from 12 s (5×5×5 k-mesh) to 36 s (162 k-points) on 16 vCPUs (AMD EPYC), summing to 97 s.", "Our DFT code, r²SCAN relaxation, 2 runs (11 atoms): 13 s (250 k-points, 5 steps) and 15 s (637 k-points, 4 steps) on 16 vCPUs (AMD EPYC).", "Our DFT code, r²SCAN single point with band energies (11 atoms, 270 k-points, bands at 128 k-points): 13 s on 16 vCPUs (AMD EPYC).", "Our DFT code, r²SCAN single point with density of states (11 atoms, 128 k-points, 1,024-point k-mesh for the density of states): 59 s on 4 vCPUs (Intel Xeon).", "Our DFT code, r²SCAN+SOC single point with density of states (11 atoms, 128 k-points, 1,024-point k-mesh for the density of states): 23 s on 16 vCPUs (AMD EPYC).", "Together these used 66 vCPU-minutes."]}}